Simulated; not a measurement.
{"material": "perovskite SrZrO₃ with 1 Ce for Zr in 8 formula units, stress-free", "wanted": "its permittivity, soft modes and gap, as a capacitor's dielectric", "series": ["perovskite SrMO₃ with 1 Ce for M in 8 formula units, stress-free: M changes", "perovskite SrZrO₃ with 1 M for Zr in 8 formula units, stress-free: M changes", "perovskite AZrO₃ with 1 Ce for Zr in 8 formula units, stress-free: A changes"], "method": "Plane-wave PAW DFT in VASP 6.6.1 (a patched build, r10 and r13), at 0 K and without spin, in a neutral periodic cell, Sr₈Zr₇CeO₂₄. It has a cutoff of 600 eV, mostly the GW potentials, a correction for Pulay stress, and 8 k-points, moved a quarter of a step off Γ. The learned potential PET-MAD searched for distortions from 34 shaken starts, and PBEsol relaxed its lowest minimum. Each functional relaxed the atoms and the lattice itself, and went on downhill wherever a vibration at Γ was unstable, alone or with a strain, whose stiffness was taken from the learned potential. So only distortions with this cell's period were tried. Force constants are by central differences: along all 117 directions in PBEsol, and along the soft and polar ones (19 in r²SCAN+rVV10 and 24 in the LDA) in the others, with PBEsol's between the rest. Optical permittivities and Born charges are by perturbation theory, which VASP doesn't have for meta-GGAs. So each permittivity that is labelled r²SCAN+rVV10 has that functional's structure and forces, but PBEsol's optical part and Born charges on that structure. For fields of 1 MV/cm, the atoms are relaxed at fixed strain under the field's forces on their zero-field Born charges, with the symmetry that the field leaves. Gaps are on a finer mesh through Γ. A hybrid's is for the r²SCAN+rVV10 structure, as PBEsol's gap there plus the hybrid's change from it on a coarse mesh. The dielectric-dependent hybrid is PBE0 with its share of exact exchange set to 1 over PBEsol's mean optical permittivity there. In the LDA the force constants and the relaxations in a field have a real-space grid twice as fine as the structure's, since the force on Zr is sensitive to it.", "definitions": "Permittivities are relative and at fixed strain, for one domain with classical ions at 0 K, and have no part from moving walls, hopping defects or carriers. a, b and c are the conventional axes of the ideal perovskite structure, as this cell deforms them. Where it shears them, values along a, b and c are along the three perpendicular directions that lie nearest to them. A mean is a third of the trace. A numerical range is for every force constant being 0.1 eV/Å² stiffer or softer, and a permittivity is given as over a value where a direction that carries a dipole is too flat to resolve. The permittivity between two fields is the change in electric displacement over the change in field, each applied to the relaxed cell. An axis's soft mode is the lowest transverse vibration that gives at least a tenth of the ions' permittivity along it, or else the one that gives most. Where several give about a tenth, a slight change in the forces can change which that is. A negative frequency is an imaginary one. A polar distortion is one that allows a polarisation which the ions on their ideal sites wouldn't, and may be only a dopant's off-centring. Shifts are from the nearest ideal sites, less the anions' mean shift. Their polarisation has no part from the electrons, and includes that of the atoms that move around a dopant or vacancy, which isn't ferroelectricity. Space groups hold within 0.012 Å, and coordinations are Hoppe's effective ones. A cell's framework is the bonds of the cations on Zr's sites, up to 1.3 times each one's mean length. The cell counts as its phase while it keeps most of the ideal framework's bonds, gains few others, and keeps roughly its shape, so it may be tilted, distorted, or rebuilt around a dopant.", "known_errors": ["Against measurements, where the first method is judged by marks that were set beforehand. In these checks alone, a cell with any polar distortion counts as having a 1/ε of 0, since none of the measured crystals is ferroelectric.", "1/ε of zirconates, hafnates, scandates and like perovskites at room temperature, in r²SCAN+rVV10, PBEsol and the LDA: 22 values are off by a mean 10%, 13% and 11%, or with signs −2.5%, −8% and −2.3% (mark 20%). That passes.", "1/ε between undoped oxides or their axes, in r²SCAN+rVV10, PBEsol and the LDA: 20 changes are off by 23%, 24% and 26% of their mean size (mark 50%); the sign is right in 20, 20 and 20 of 20 (mark 80%). That passes. Scored again afterwards, with each polar cell's own permittivity: 20 changes are off by 24%, 26% and 26% of their mean size; the sign is right in 20, 19 and 20 of 20.", "1/ε with doping or alloying, in rutile, perovskites and MgO, where Al in rutile has only a sign, in r²SCAN+rVV10, PBEsol and the LDA: 7 changes are off by 132%, 122% and 136% of their mean size (mark 50%); the sign is right in 8, 5 and 7 of 10 (mark 80%). That misses. Scored again afterwards, with each polar cell's own permittivity: 7 changes are off by 62%, 72% and 63% of their mean size; the sign is right in 8, 6 and 7 of 10.", "The permittivity in a field has no check against measurements for such oxides.", "Undoped oxides' soft modes at room temperature, in r²SCAN+rVV10, PBEsol and the LDA: 11 values are off by a mean 17%, 27% and 15%, or with signs −14%, −27% and −9% (mark 15%). That misses.", "Undoped oxides' lattice constants at room temperature, in r²SCAN+rVV10, PBEsol and the LDA: 12 values are off by a mean 0.2%, 0.3% and 1.2%, or with signs −0.2%, −0.3% and −1.2% (mark 0.5%). That passes.", "Undoped oxides' optical permittivity, which for the first method is PBEsol's on its structure, in r²SCAN+rVV10, PBEsol and the LDA: 7 values are off by a mean 15%, 16% and 15%, or with signs 15%, 16% and 15% (mark 10%). That misses.", "Undoped oxides' gaps, mostly optical ones, in HSE06, the dielectric-dependent hybrid, r²SCAN+rVV10, PBEsol and the LDA: 18 values are off by a mean 8%, 6%, 29%, 42% and 40%, or with signs −2.6%, 3.0%, −29%, −42% and −40% (mark 10%); 11 changes are off by 38%, 20%, 38%, 48% and 43% of their mean size (mark 50%); the sign is right in 10, 11, 10, 9 and 10 of 11 (mark 80%). That passes.", "A ferroelectric cell's permittivity is that of one frozen domain. So a dopant or strain that makes it more polar can lower it here, and yet raise it at room temperature, by bringing the Curie point nearer. No such permittivity has a check against measurements.", "A finer k-mesh moved a soft mode's force constant by up to 0.1 eV/Å² in rutile, anatase and SrTiO₃, which is about 3% of a permittivity of 100, and 30% of one of 1,000. Equivalent axes can differ by as much. Four cases were repeated whole on finer meshes, which moved their gaps by under 1%.", "In the first 63 repeats in Quantum ESPRESSO, with other potentials, PBEsol's 1/ε differed by a median 3%. Soft crystals differed more: KTaO₃'s permittivity was about 330 here and 2,500 there, and BaO's 109 and 75.", "A doped cell is one arrangement, and not an average over them. So the arrangement, and the cell's shape, can decide the sign of a change, and of a trend with the share.", "The learned potential slightly favours polar forms. Of the first 135 cells that were searched again from another seed, two ended lower, by 1 and 4 meV per formula unit. "], "static_permittivity_along_a_b_c": {"r²SCAN+rVV10": [33.2, 34.3, 38.5], "PBEsol": [35.0, 36.3, 42.4], "LDA": [31.0, 32.0, 38.2]}, "mean_static_permittivity": {"r²SCAN+rVV10": 35.3, "PBEsol": 37.9, "LDA": 33.7}, "principal_static_permittivities": {"r²SCAN+rVV10": [32.1, 33.4, 40.4], "PBEsol": [34.2, 35.2, 44.2], "LDA": [30.3, 31.4, 39.4]}, "optical_permittivity_along_a_b_c": {"PBEsol on the r²SCAN+rVV10 structure": [4.77, 4.77, 4.73], "PBEsol": [4.77, 4.77, 4.73], "LDA": [4.77, 4.77, 4.72]}, "along c (the most polarisable axis in PBEsol)": {"static_permittivity's_numerical_range": {"r²SCAN+rVV10": [36.9, 40.4], "PBEsol": [40.3, 44.9], "LDA": [36.4, 40.3]}, "permittivity_between_fields_of_±1_MV_per_cm": {"r²SCAN+rVV10": 38.4, "PBEsol": 43.0, "LDA": 38.1}, "polarisation_gained_in_each_field_uC_per_cm2": {"r²SCAN+rVV10": [3.31, 3.31], "PBEsol": [3.71, 3.71], "LDA": [3.28, 3.28]}, "energy_stored_in_each_field_J_per_cm3": {"r²SCAN+rVV10": [1.65, 1.65], "PBEsol": [1.87, 1.87], "LDA": [1.64, 1.64]}}, "soft_mode_along_a_b_c_per_cm": {"r²SCAN+rVV10": [152, 149, 114], "PBEsol": [146, 145, 109], "LDA": [210, 150, 99]}, "its_share_of_the_ions'_permittivity": {"r²SCAN+rVV10": [0.11, 0.15, 0.13], "PBEsol": [0.16, 0.17, 0.14], "LDA": [0.25, 0.1, 0.13]}, "the_cell's_lowest_and_highest_optical_vibration_per_cm": {"PBEsol": [64, 762]}, "gap_eV": {"r²SCAN+rVV10": 2.84, "PBEsol": 2.58, "LDA": 2.61, "HSE06": 4.6, "dielectric-dependent hybrid": 4.91}, "dielectric-dependent_hybrid's_share_of_exact_exchange": 0.21, "space_group": {"r²SCAN+rVV10": "P-1", "PBEsol": "P-1", "LDA": "P-1"}, "a_b_c_A": {"r²SCAN+rVV10": [4.126, 4.128, 4.119], "PBEsol": [4.115, 4.118, 4.106], "LDA": [4.081, 4.084, 4.07]}, "angles_deg": {"r²SCAN+rVV10": [90.0, 90.0, 90.6], "PBEsol": [90.0, 89.9, 90.7], "LDA": [90.0, 90.0, 90.8]}, "volume_per_formula_unit_A3": {"r²SCAN+rVV10": 70.14, "PBEsol": 69.57, "LDA": 67.83}, "mean_polar_shift_of_Zr_along_a_b_c_A": {"r²SCAN+rVV10": [0.0, 0.0, 0.0], "PBEsol": [0.0, 0.0, 0.0], "LDA": [0.0, 0.0, 0.0]}, "mean_angle_at_the_anions_that_join_octahedra_deg": {"r²SCAN+rVV10": 154.1, "PBEsol": 153.5, "LDA": 152.7}, "what_explains_them_in_r²SCAN+rVV10": {"by_element": {"Sr": {"mean_bond_A": 2.658, "shortest_bond_A": 2.467, "coordination": 7.5, "largest_shift_A": 0.23, "mean_PBEsol_born_charge_along_a_b_c_e": [2.52, 2.5, 2.44]}, "Zr": {"mean_bond_A": 2.103, "shortest_bond_A": 2.067, "coordination": 6.0, "largest_shift_A": 0.0, "mean_PBEsol_born_charge_along_a_b_c_e": [5.97, 5.94, 5.96]}, "Ce": {"mean_bond_A": 2.213, "shortest_bond_A": 2.211, "coordination": 6.0, "largest_shift_A": 0.0, "mean_PBEsol_born_charge_along_a_b_c_e": [5.33, 5.44, 5.36]}, "O": {"largest_shift_A": 0.6, "mean_PBEsol_born_charge_along_a_b_c_e": [-2.8, -2.79, -2.78]}}, "framework's_bonds": {"ideal": 48, "lost": 0, "new": 0}, "valence_edge": {"over_the_mean_potential_at_the_oxygen_cores_eV": 121.58, "elements'_shares": {"O": 0.84, "Ce": 0.12}}, "conduction_edge": {"over_the_mean_potential_at_the_oxygen_cores_eV": 124.42, "elements'_shares": {"Ce": 0.99}}}, "changes": {"from": "perovskite SrZrO₃, stress-free", "1000 over the mean static permittivity": {"r²SCAN+rVV10": -0.8, "PBEsol": -0.4, "LDA": -0.8, "methods_agree_on_the_sign": "too close to tell"}, "the permittivity between fields of ±1 MV/cm along the most polarisable axis": {"r²SCAN+rVV10": 2.5, "PBEsol": 3.6, "LDA": 3.0, "methods_agree_on_the_sign": "yes"}, "the gap, in eV": {"r²SCAN+rVV10": -1.46, "PBEsol": -1.18, "LDA": -1.19, "HSE06": -0.75, "dielectric-dependent hybrid": -0.86, "methods_agree_on_the_sign": "yes"}}, "r²SCAN+rVV10_structure": {"cell_A": [[8.251, -0.04, 0.002], [-0.04, 8.256, 0.002], [0.002, 0.002, 8.238]], "fractional_positions": {"Sr": "0.9761 0.0065 0.0024; 0.0183 0.9807 0.4958; 0.9831 0.5212 0.0037; 0.0092 0.4817 0.4964; 0.4908 0.0183 0.0036; 0.5169 0.9788 0.4963; 0.4817 0.5193 0.0042; 0.5239 0.4935 0.4976", "Zr": "0.2500 0.2500 0.2500; 0.2500 0.7500 0.2500; 0.2500 0.7500 0.7500; 0.7500 0.2500 0.2500; 0.7500 0.2500 0.7500; 0.7500 0.7500 0.2500; 0.7500 0.7500 0.7500", "Ce": "0.2500 0.2500 0.7500", "O": "0.2167 0.1863 0.0092; 0.9993 0.2184 0.2957; 0.2833 0.9994 0.2977; 0.2833 0.3137 0.4908; 0.9907 0.2051 0.6975; 0.2949 0.9914 0.6985; 0.2942 0.7850 0.0007; 0.9997 0.7841 0.2151; 0.2167 0.5006 0.2023; 0.2058 0.7150 0.4993; 0.9995 0.7932 0.7839; 0.2051 0.5086 0.8015; 0.8044 0.2717 0.0006; 0.5007 0.2816 0.2043; 0.7167 0.9996 0.2153; 0.6956 0.2283 0.4994; 0.5093 0.2949 0.8025; 0.7079 0.9992 0.7853; 0.7254 0.7093 0.0005; 0.5003 0.7159 0.2849; 0.7833 0.5004 0.2847; 0.7746 0.7907 0.4995; 0.5005 0.7068 0.7161; 0.7921 0.5008 0.7147"}}, "run_times": ["a search with the learned potential PET-MAD (40 atoms): 124 s on 16 vCPUs (AMD EPYC).", "PBEsol relaxation in VASP, 2 runs (40 atoms): 376 to 388 s each on 32 vCPUs (AMD EPYC, Intel Xeon).", "PBEsol forces on displaced atoms in VASP, 8 runs (40 atoms): 1,250 to 3,607 s each on 32 vCPUs (AMD EPYC, Intel Xeon).", "r²SCAN+rVV10 relaxation in VASP (40 atoms): 1,684 s on 32 vCPUs (AMD EPYC).", "PBEsol permittivity and Born charges by perturbation theory in VASP, 2 runs (40 atoms): 1,535 to 1,791 s each on 32 vCPUs (AMD EPYC).", "r²SCAN+rVV10 forces on displaced atoms in VASP, 5 runs (40 atoms): 1,021 to 1,708 s each on 32 vCPUs (AMD EPYC).", "LDA relaxation in VASP (40 atoms): 760 s on 32 vCPUs (AMD EPYC).", "LDA forces on displaced atoms in VASP, 8 runs (40 atoms): 425 to 2,086 s each on 32 vCPUs (AMD EPYC, Intel Xeon).", "r²SCAN+rVV10 relaxation under constant forces in VASP (40 atoms): 644 s on 32 vCPUs (AMD EPYC).", "r²SCAN+rVV10 levels on a fine mesh in VASP (40 atoms): 1,391 s on 32 vCPUs (AMD EPYC).", "PBEsol relaxation under constant forces in VASP (40 atoms): 533 s on 32 vCPUs (AMD EPYC).", "PBEsol levels on a fine mesh in VASP, 2 runs (40 atoms): 588 to 960 s each on 32 vCPUs (AMD EPYC, Intel Xeon).", "LDA permittivity and Born charges by perturbation theory in VASP (40 atoms): 1,877 s on 32 vCPUs (AMD EPYC).", "LDA relaxation under constant forces in VASP (40 atoms): 580 s on 32 vCPUs (Intel Xeon).", "LDA levels on a fine mesh in VASP (40 atoms): 791 s on 32 vCPUs (AMD EPYC).", "HSE06 single point in VASP (40 atoms): 1,245 s on 32 vCPUs (AMD EPYC).", "dielectric-dependent hybrid single point in VASP (40 atoms): 1,427 s on 32 vCPUs (AMD EPYC)."]}